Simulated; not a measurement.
{"formula": "Mn4Co3Rh", "space_group": "I4/mmm", "property": "magnetic ground state among collinear orders", "method": {"name": "r²SCAN", "program": "dft", "known_error": "On metals of V to Ni other than oxides and halides in our tests, it told rightly whether a magnet has a net moment or is an antiferromagnet in 82 of 96, made strong magnets' net moments 14% too large on average, and gave moments to 13 of 22 that have no magnetic order. Its competing phases and elements may have used any of our builds. Put on one zero, their energies agreed within 0.13 meV per atom in nine of ten, but about one magnetic run in fifty ended in another state."}, "notes": ["The moments are spins alone, and a site's is that within a sphere whose radius is about 0.4 of its atom's shortest bond.", "A label such as Co1 counts that element's sites, in the structure's order.", "The polarisation is averaged over about 0.1 eV.", "Moments that are too large can reverse the polarisation's sign, as they do in iron.", "r²SCAN puts the magnetic metals Cr, Fe and Co too low in energy beside many of their compounds, so one that has been made can seem unstable, most of all where that element is among its competing phases.", "In our tests r²SCAN made most magnetic metals' net moments too large, a few by over half. A weak moment can be several times too large, and even a large one may not be real.", "r²SCAN's large moments on Mn made several metals' volumes over 5% too large in our tests."], "caution": "Some of these results are doubtful; see the notes after them.", "structure": {"cell": {"a": 4.085, "c": 11.617}, "sites": [["Mn", "8g", 0, 0.5, 0.1292], ["Co", "2a", 0, 0, 0], ["Co", "4e", 0, 0, 0.2497], ["Rh", "2b", 0, 0, 0.5]], "relaxed_in": "r²SCAN", "starting_structure": "a calculated one from the Alexandria database"}, "values": {"magnetic_order": "ferromagnetic", "kind_of_order_is_decided_in_this_method": true, "net_moment_μB_per_formula_unit": 16.35, "magnetisation_T": 1.97, "site_moments_μB": {"Mn": 3.19, "Co1": 1.07, "Co2": 1.32, "Rh": 0.3}, "spin_polarisation_at_fermi_level_percent": 71, "list_of_orders": [{"order": "parallel spins", "energy_meV_per_magnetic_atom": 0}, {"order": "spins opposed in half of the Co2–Mn pairs at 2.48 Å, none of the Co1–Mn pairs at 2.53 Å and none of the Co1–Co2 pairs at 2.90 Å (1.5 μB on Co)", "energy_meV_per_magnetic_atom": 109}, {"order": "spins opposed in half of the Co2–Mn pairs at 2.48 Å, none of the Co1–Mn pairs at 2.53 Å and all of the Co1–Co2 pairs at 2.90 Å (1.5 μB on Co)", "energy_meV_per_magnetic_atom": 124}]}, "ground_state": {"method": "r²SCAN", "program": "dft", "energy_above_hull_meV_per_atom": 78}, "notes_on_the_results": {"notes": ["By their coarse meshes of k-points, the list's energies can be several meV off.", "This is the lowest state found from 20 collinear starts. The list's distances and energies, per Mn or Co atom, are from rougher runs with fewer k-points, on the structure relaxed from parallel spins. With the two compared states relaxed and with the full k-points, the best other state of this shape lies 74 meV per Mn or Co atom higher. One opposed order ends in a cell of another shape, which differs from this one by a strain of up to 24%, and lies 34 meV per Mn or Co atom above this state. That isn't a coupling of the spins. The list leaves out further states, from +161 up.", "The best other state, which lay at +109 meV per Mn or Co atom in the rougher runs, has relaxed into a structure that differs from the ground state's by a strain of up to 3.7% and shifts of up to 0.05 Å. A start with parallel spins that is relaxed from there reaches no clearly lower form."]}}